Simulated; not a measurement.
{"formula": "Y2C", "space_group": "R-3m", "property": "dilute substitutional solute", "of": {"solute": "O", "on_the_site_of": "C"}, "method": {"name": "r²SCAN+rVV10 supercell, relaxed in a fixed cell and corrected for its strain", "program": "dft", "known_error": "In pure non-magnetic metals, plain r²SCAN missed 22 measured heats of solution by 0.13 eV on average and up to 0.5, 32 changes of volume by 0.6 Å³ and up to 3.8, with transition metals' the worst, and 18 bindings with a vacancy by 0.07 eV and up to 0.2, and all three heats at saturation were 0.3 to 0.7 eV too high; no compound was checked; no magnet was checked in this functional."}, "notes": ["One atom of O took the place of one of C in a ferromagnetic supercell of 48 atoms that repeats every 10.3 Å, and the atoms were relaxed in the fixed cell.", "No site between the atoms was calculated. Each relaxation kept its starting symmetry, so a lower form with less would have been missed. Zero-point motion and the entropy of vibrations are left out."], "caution": "The crystal's structure or ground state is in some doubt; see the notes after the results.", "structure": {"cell": {"a": 3.609, "c": 18.311}, "sites": [["Y", "6c", 0, 0, 0.2601], ["C", "3a", 0, 0, 0]], "relaxed_in": "r²SCAN+rVV10", "starting_structure": "a measured one from the Crystallography Open Database"}, "values": {"replaces": "C", "heat_of_solution_from_its_element_eV": -6.39, "chemical_potential_of_the_replaced_atom_for_that_heat_from_its_element_eV": -1.28, "heat_of_solution_at_saturation_eV": 0.34, "change_of_volume_Å3_per_solute_atom": -8.7}, "ground_state": {"method": "r²SCAN+rVV10", "program": "dft", "energy_above_hull_meV_per_atom": 0, "magnetic_order": "ferromagnetic"}, "notes_on_the_results": {"notes": ["Its heat of solution on C is −6.39 eV, counted from O₂ molecules, so dissolving it gives off heat. That is for the growth of the host that favours the solute most, with a chemical potential, counted from the element at 0 K, of −1.28 eV for C, in equilibrium with elemental Y. At saturation the heat on C is 0.34 eV, with chemical potentials, counted from the elements at 0 K, of −6.73 eV for O and −1.28 eV for C, in equilibrium with elemental Y and solid Y₂CO from Alexandria. That heat depends on how stable solid Y₂CO really is, for which only a predicted structure was used. The higher that is, the less dissolves there. The other elements' sites weren't calculated, and may be cheaper.", "Relaxing moves the nearest atoms: 6 Y by 0.01 Å outwards on average. By the cell's stress and the host's bulk modulus, each atom of O would shrink the crystal by 8.7 Å³, or 38% of a mean atom's volume. For the fixed cell's strain, 0.01 eV has been taken off its energy there. The O has next to no moment. It changes the crystal's net moment by +0.08 μB.", "The remaining notes are on the crystal's structure and ground state.", "Learned potentials relaxed some other structures of this formula and put them higher, and DFT didn't calculate them, so one may still be lower.", "DFT often gives a metal weak moments that the real one lacks, so this one's may not be real."]}, "run_times": {"this_property": ["Choice of a supercell: 3 s on 16 vCPUs (AMD EPYC).", "r²SCAN+rVV10 single point, 3 runs (3 atoms, 2,048 k-points, spin-polarised): 19 to 20 s each on 4 vCPUs (AMD EPYC), summing to 58 s.", "r²SCAN+rVV10 single point (48 atoms, 128 k-points, spin-polarised): 2.8 min on 16 vCPUs (AMD EPYC).", "r²SCAN+rVV10 relaxation in a fixed cell, 2 runs (48 atoms, 3×3×3 k-mesh, spin-polarised): 67 s (5 steps) and 67 s (4 steps) on 16 vCPUs (AMD EPYC).", "Together these used 86 vCPU-minutes.", "Its runs, timed or not, include those on the perfect crystal, but not any shared ones behind its elements' energies and its competing phases."]}}